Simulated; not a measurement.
{"material": "amorphous SiO₂/largely crystalline HfO₂ with an oxide layer of 75% Ta and 25% P", "family": "dipole layers between amorphous silica and largely crystalline hafnia", "design": {"dopant": "Ta", "codopant": "P", "share": 25}, "added_cations_1e14_per_cm2": {"P": 1.81, "Ta": 5.44}, "method": "Learned potentials made this structure. NEP89 quenched the two films, and PET-MAD relaxed them, and then, with every mass set to 25 u, melted the middle of the stack at 5000 K, held it at 3200 K for 4.5 ps, cooled it to 1400 K in 9 ps and then to 100 K, and relaxed it. r²SCAN at 500 eV (PAW, Γ point, dipole correction) then relaxed it for up to 12 steps, towards 0.12 eV/Å. Atoms tagged 0 stayed where the potentials put them, and those tagged 2 moved as one body. The undoped stacks' and crystalline oxides' values were calculated beforehand in the DFT code, with the same PAW files. A threshold shift is the vacuum step of a blank, which is the same stack with a layer of HfO₂, less this stack's. In trials with P alone, no chain of bonds joined the silica to the hafnia in 3 of 16 cells. The shift of such a cell is that of two separate faces with the oxide between them, and not of a bonded gate stack.", "check_against_measurements": "This method missed its check: for six elements, differences between mean shifts were 0.32 V off, where 0.25 was allowed and predicting no change gives 0.44. That supports a large change's direction, and not its size. The other quantities are unchecked.", "limits": "There is no silicon channel, gate metal or fixed charge, and the layer was put at the interface by hand. The potentials have no explicit long-range electrostatics. PET-MAD's energies favour large dipoles more than r²SCAN's do, so it probably exaggerates differences between layers. The slab's free faces can set its gap. The melt's height is fixed by an assumed volume for each oxide, which the added thickness mostly repeats.", "note": "This is one small glass. Its step scatters from glass to glass by 0.6 to 1.2 V, depending on the layer, so only the mean of many is a prediction. A state's shares are as the DFT code divides it among the atoms, and another division would give other shares.", "zero_of_the_shifts": "The blank only adds HfO₂ to HfO₂, which should shift nothing, yet its vacuum step lies 0.26 ± 0.05 V from that of the stack with no layer, for an unknown cause. So the zero of these shifts is unsure by about that much, and those from the blank were mostly more negative than the measured ones. This layer's mean shift is negative from the blank and positive from the stack with no layer, so the calculation doesn't show which way it moves a threshold.", "threshold_shift_of_all_cells_V": {"mean": -0.209, "standard_error": 0.077, "cells": 125, "mean_from_the_stack_with_no_layer": 0.042}, "r2SCAN": {"vacuum_step_hafnia_less_silica_eV": -1.9, "slab_gap_eV": 3.806, "highest_filled_state_shares": {"O": 0.95, "Si": 0.01, "Hf": 0.02, "Ta": 0.01, "P": 0.0}, "lowest_empty_state_shares": {"O": 0.35, "Si": 0.0, "Hf": 0.14, "Ta": 0.51, "P": 0.0}, "threshold_shift_V": 0.281, "largest_force_left_eV_per_angstrom": 0.116, "dopants": {"P": {"effective_coordination_number": 3.88, "oxygen_bond_angstrom": 1.533, "share_of_its_oxygens_on_Si": 0.14, "share_of_its_oxygens_on_Hf": 0.43}, "Ta": {"effective_coordination_number": 5.03, "oxygen_bond_angstrom": 1.938, "share_of_its_oxygens_on_Si": 0.23, "share_of_its_oxygens_on_Hf": 0.54}}, "Si_O_Si_bridges": 44, "oxygens_on_one_Si": 8, "O_O_bonds": 0}, "structure_from_the_learned_potentials": {"cell_angstrom": [10.5, 10.5, 30.0], "elements": "O O O O O O Si Si O Si Si O Si Si O O O Si O O O O O Si O Si O O O O O O Si O O Si Si Si O Si O O O O Si O O O Si O O Si Si Si O Si O O O Si O Si O O O Si O O O Si O O O Hf O Hf O O Hf O O O O O Hf Hf O O O O O O Hf O Hf O O O O Hf O O O O O O Hf Hf Hf Hf O O Hf O O O Hf Hf O O O Hf O O O Hf Hf Hf O Hf O O O Hf Hf O O Hf O O O O O Hf O O Ta P O O O O O O O P Ta O Ta O O O O O O Ta O Ta Ta O O O", "tags": "0100101101011100000011111000011001011101100101010000111000100011111111112112211222121222121121121111222111121211222221222121222221211211121121111111111111111111111111111111", "positions_angstrom": [[6.141, 8.973, 7.463], [0.433, 6.038, 11.96], [9.391, 1.949, 9.223], [10.166, 5.298, 6.417], [0.638, 7.691, 10.031], [6.963, 2.756, 8.576], [8.336, 3.19, 9.316], [1.819, 9.696, 12.274], [1.742, 6.793, 5.645], [4.27, 8.754, 10.673], [8.683, 5.002, 7.023], [8.909, 0.3, 11.303], [7.845, 3.523, 12.4], [5.534, 2.596, 14.004], [5.403, 3.307, 6.618], [3.148, 7.397, 7.822], [1.824, 9.548, 8.146], [3.17, 6.574, 6.417], [3.683, 3.306, 8.596], [4.172, 9.455, 9.212], [5.265, 9.497, 11.729], [8.553, 2.22, 13.017], [8.869, 7.457, 11.655], [3.441, 3.704, 10.189], [4.609, 7.189, 10.41], [0.199, 6.823, 6.168], [8.494, 9.266, 6.739], [4.538, 7.1, 5.689], [6.724, 8.22, 5.168], [3.096, 2.454, 11.171], [0.737, 3.346, 11.882], [7.877, 6.436, 6.802], [0.592, 8.653, 8.733], [2.24, 4.806, 10.405], [10.077, 9.801, 9.217], [9.038, 0.41, 9.708], [10.482, 7.506, 11.5], [5.654, 10.192, 13.158], [7.638, 0.006, 8.977], [7.758, 6.395, 12.219], [5.044, 1.21, 13.319], [3.407, 5.007, 6.669], [8.854, 4.558, 8.597], [2.413, 4.961, 13.152], [5.357, 8.448, 6.106], [8.456, 4.986, 12.709], [4.016, 9.436, 6.448], [2.144, 2.389, 13.78], [8.147, 7.855, 5.957], [7.968, 3.675, 6.338], [6.979, 1.038, 6.63], [7.304, 10.127, 7.451], [1.828, 2.159, 12.193], [5.413, 5.804, 10.122], [7.255, 10.344, 13.254], [4.506, 4.257, 7.584], [0.11, 7.644, 7.569], [5.345, 5.358, 8.498], [7.054, 6.947, 13.581], [3.329, 9.028, 7.897], [9.567, 7.525, 5.189], [6.842, 2.643, 6.966], [7.88, 3.391, 10.814], [9.788, 0.147, 13.905], [6.32, 3.522, 12.958], [8.648, 0.602, 12.875], [4.743, 4.48, 10.774], [5.071, 9.335, 14.441], [6.814, 6.065, 10.909], [1.438, 4.828, 11.826], [5.84, 6.276, 16.447], [1.325, 0.673, 11.798], [10.406, 3.483, 24.83], [3.485, 8.903, 19.416], [5.196, 7.63, 18.907], [10.404, 10.173, 23.305], [5.154, 9.055, 23.018], [5.532, 2.763, 19.855], [5.204, 6.515, 20.698], [5.153, 6.333, 22.818], [5.155, 3.804, 23.008], [6.902, 3.484, 24.828], [3.122, 1.732, 18.927], [8.654, 9.058, 23.012], [6.923, 4.056, 19.135], [6.904, 4.922, 23.298], [10.406, 6.289, 24.77], [10.402, 1.04, 24.782], [8.784, 3.313, 15.462], [1.653, 9.054, 23.013], [7.054, 3.401, 17.254], [3.272, 2.422, 21.242], [1.653, 7.581, 24.402], [3.357, 10.328, 21.096], [3.568, 3.621, 19.697], [8.655, 3.808, 23.016], [2.66, 7.005, 18.774], [8.377, 10.23, 19.308], [8.639, 5.173, 19.208], [5.02, 1.04, 20.728], [5.162, 1.082, 22.821], [8.654, 6.336, 22.816], [3.401, 8.729, 24.832], [7.009, 8.558, 17.129], [3.473, 7.701, 21.01], [8.273, 1.174, 16.757], [7.516, 7.163, 15.512], [1.654, 2.334, 24.407], [8.73, 6.543, 20.644], [5.153, 7.582, 24.405], [3.554, 5.14, 21.154], [2.703, 9.993, 13.582], [10.406, 4.92, 23.299], [3.404, 6.287, 24.774], [1.658, 6.331, 22.816], [10.402, 8.731, 24.829], [3.404, 10.168, 23.304], [10.208, 9.172, 19.232], [6.903, 6.29, 24.773], [6.904, 8.732, 24.831], [8.655, 1.088, 22.821], [1.662, 1.168, 20.586], [1.656, 3.801, 23.012], [10.379, 5.17, 21.118], [3.405, 3.481, 24.829], [3.405, 4.919, 23.299], [8.653, 7.586, 24.4], [5.156, 2.336, 24.403], [3.406, 1.039, 24.773], [8.755, 1.128, 20.764], [1.65, 1.081, 22.824], [6.885, 7.755, 20.732], [10.414, 10.358, 21.045], [6.904, 10.174, 23.306], [10.242, 3.746, 19.509], [0.002, 2.411, 21.058], [3.171, 5.472, 16.108], [8.654, 2.335, 24.407], [5.294, 10.071, 19.282], [1.723, 9.914, 19.104], [6.908, 1.041, 24.781], [4.359, 3.467, 14.671], [6.812, 5.16, 21.04], [1.799, 6.292, 20.558], [2.776, 8.904, 11.254], [10.167, 9.268, 17.322], [6.942, 8.848, 18.912], [9.758, 4.45, 16.022], [6.881, 0.407, 21.262], [6.581, 2.155, 15.19], [3.818, 8.209, 16.713], [8.633, 7.794, 19.043], [8.95, 8.416, 15.118], [1.721, 4.486, 19.438], [1.493, 8.745, 15.348], [7.694, 2.413, 16.24], [3.322, 9.448, 15.321], [2.279, 3.09, 16.578], [4.221, 6.427, 17.3], [0.561, 8.688, 12.459], [0.613, 0.856, 16.114], [0.19, 7.564, 20.419], [0.601, 1.854, 18.787], [8.323, 2.719, 19.678], [4.932, 5.111, 18.88], [1.842, 1.501, 17.317], [8.887, 5.721, 15.972], [2.532, 4.01, 14.801], [10.333, 9.627, 15.485], [3.274, 0.389, 16.452], [10.152, 4.053, 17.426], [0.477, 4.509, 15.112]]}, "structure_after_r2SCAN": {"cell_angstrom": [10.5, 10.5, 30.0], "elements": "O O O O O O Si Si O Si Si O Si Si O O O Si O O O O O Si O Si O O O O O O Si O O Si Si Si O Si O O O O Si O O O Si O O Si Si Si O Si O O O Si O Si O O O Si O O O Si O O O Hf O Hf O O Hf O O O O O Hf Hf O O O O O O Hf O Hf O O O O Hf O O O O O O Hf Hf Hf Hf O O Hf O O O Hf Hf O O O Hf O O O Hf Hf Hf O Hf O O O Hf Hf O O Hf O O O O O Hf O O Ta P O O O O O O O P Ta O Ta O O O O O O Ta O Ta Ta O O O", "tags": "0100101101011100000011111000011001011101100101010000111000100011111111112112211222121222121121121111222111121211222221222121222221211211121121111111111111111111111111111111", "positions_angstrom": [[6.141, 8.973, 7.463], [0.43, 5.958, 11.914], [9.391, 1.949, 9.223], [10.166, 5.298, 6.417], [0.652, 7.698, 10.039], [6.963, 2.756, 8.576], [8.337, 3.186, 9.31], [1.828, 9.629, 12.243], [1.742, 6.793, 5.645], [4.297, 8.691, 10.633], [8.683, 5.002, 7.023], [8.907, 0.223, 11.277], [7.868, 3.423, 12.395], [5.522, 2.418, 13.918], [5.403, 3.307, 6.618], [3.148, 7.397, 7.822], [1.824, 9.548, 8.146], [3.17, 6.574, 6.417], [3.683, 3.306, 8.596], [4.172, 9.455, 9.212], [5.362, 9.404, 11.617], [8.589, 2.107, 12.972], [8.873, 7.378, 11.629], [3.438, 3.672, 10.172], [4.611, 7.13, 10.385], [0.199, 6.823, 6.168], [8.494, 9.266, 6.739], [4.538, 7.1, 5.689], [6.724, 8.22, 5.168], [3.076, 2.387, 11.096], [0.697, 3.253, 11.751], [7.877, 6.436, 6.802], [0.592, 8.653, 8.733], [2.231, 4.763, 10.356], [10.077, 9.801, 9.217], [9.039, 0.405, 9.695], [10.483, 7.433, 11.486], [5.69, 10.062, 13.06], [7.638, 0.006, 8.977], [7.757, 6.301, 12.153], [5.042, 1.06, 13.178], [3.407, 5.007, 6.669], [8.854, 4.558, 8.597], [2.396, 4.802, 13.073], [5.357, 8.448, 6.106], [8.452, 4.906, 12.705], [4.016, 9.436, 6.448], [2.065, 2.213, 13.643], [8.147, 7.855, 5.957], [7.968, 3.675, 6.338], [6.979, 1.038, 6.63], [7.304, 10.127, 7.451], [1.78, 2.053, 12.053], [5.414, 5.751, 10.111], [7.276, 10.225, 13.236], [4.506, 4.257, 7.584], [0.11, 7.644, 7.569], [5.345, 5.358, 8.498], [6.959, 6.837, 13.461], [3.329, 9.028, 7.897], [9.567, 7.525, 5.189], [6.842, 2.643, 6.966], [7.876, 3.352, 10.808], [9.788, -0.049, 13.846], [6.345, 3.398, 12.952], [8.66, 0.487, 12.848], [4.733, 4.44, 10.78], [5.058, 9.136, 14.269], [6.844, 5.985, 10.836], [1.413, 4.734, 11.76], [5.837, 5.987, 16.173], [1.314, 0.554, 11.652], [10.445, 3.09, 24.566], [3.52, 8.555, 19.098], [5.28, 7.268, 18.681], [10.443, 9.78, 23.04], [5.194, 8.662, 22.753], [5.545, 2.393, 19.614], [5.223, 6.173, 20.46], [5.193, 5.94, 22.554], [5.194, 3.41, 22.744], [6.941, 3.091, 24.563], [3.118, 1.372, 18.723], [8.693, 8.665, 22.748], [6.946, 3.709, 18.986], [6.943, 4.529, 23.034], [10.446, 5.896, 24.506], [10.441, 0.647, 24.517], [8.749, 3.081, 15.314], [1.692, 8.66, 22.749], [6.997, 3.255, 17.056], [3.31, 2.053, 21.009], [1.692, 7.188, 24.137], [3.389, 9.95, 20.817], [3.594, 3.256, 19.461], [8.694, 3.415, 22.751], [2.691, 6.64, 18.549], [8.452, 9.866, 19.023], [8.673, 4.818, 19.007], [5.051, 0.664, 20.464], [5.201, 0.689, 22.556], [8.693, 5.943, 22.551], [3.44, 8.336, 24.568], [7.071, 8.259, 16.89], [3.518, 7.348, 20.734], [8.23, 1.015, 16.729], [7.556, 6.892, 15.353], [1.693, 1.941, 24.142], [8.792, 6.205, 20.394], [5.193, 7.189, 24.14], [3.594, 4.771, 20.905], [2.608, 9.971, 13.604], [10.445, 4.527, 23.034], [3.444, 5.894, 24.509], [1.698, 5.938, 22.551], [10.442, 8.338, 24.564], [3.443, 9.774, 23.039], [10.257, 8.795, 18.905], [6.942, 5.897, 24.508], [6.944, 8.338, 24.566], [8.694, 0.695, 22.556], [1.694, 0.793, 20.352], [1.695, 3.408, 22.747], [10.419, 4.814, 20.884], [3.444, 3.088, 24.564], [3.444, 4.526, 23.034], [8.692, 7.193, 24.136], [5.195, 1.943, 24.138], [3.446, 0.646, 24.509], [8.803, 0.739, 20.499], [1.689, 0.688, 22.559], [6.94, 7.407, 20.495], [10.46, 9.964, 20.772], [6.944, 9.781, 23.041], [10.266, 3.38, 19.302], [0.039, 2.035, 20.842], [3.127, 5.218, 15.969], [8.694, 1.942, 24.143], [5.33, 9.719, 19.01], [1.753, 9.548, 18.796], [6.948, 0.648, 24.516], [4.322, 3.242, 14.583], [6.827, 4.802, 20.819], [1.839, 5.93, 20.304], [2.833, 8.821, 11.293], [10.188, 8.792, 16.982], [6.988, 8.504, 18.696], [9.747, 4.185, 15.88], [6.923, -0.004, 20.98], [6.555, 1.885, 15.08], [3.878, 7.976, 16.671], [8.66, 7.428, 18.776], [9.094, 7.979, 14.751], [1.746, 4.114, 19.217], [1.653, 8.255, 15.141], [7.655, 2.211, 16.122], [3.37, 9.183, 15.2], [2.219, 2.771, 16.399], [4.266, 6.124, 17.108], [0.589, 8.585, 12.487], [0.707, 0.372, 15.925], [0.228, 7.194, 20.12], [0.585, 1.459, 18.574], [8.338, 2.366, 19.487], [4.949, 4.778, 18.65], [1.85, 1.143, 17.113], [8.888, 5.459, 15.906], [2.489, 3.785, 14.686], [10.473, 9.156, 15.158], [3.378, 0.107, 16.351], [10.176, 3.716, 17.25], [0.444, 4.287, 14.953]]}, "run_times": ["melt and quench of 2 cells with the learned potential PET-MAD, 64 runs (172 atoms): 3,131 to 8,071 s each on 4 vCPUs (AMD EPYC).", "r²SCAN relaxation, 128 runs (172 atoms): 114 to 1,486 s each on 16 vCPUs (AMD EPYC, Intel Xeon).", "HSE06 single point, 4 runs (172 atoms): 612 to 1,026 s each on 16 vCPUs (AMD EPYC, Intel Xeon)."]}